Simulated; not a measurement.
{"material": "monolayer h-BN on Re(0001)", "family": "monolayer boron nitride on conductors", "design": {"channel": "h-BN", "contact": "Re", "face": null}, "system": "monolayer h-BN on Re(0001)", "channel": "h-BN", "contact": "Re", "contact_structure": "hcp", "contact_face": "(0001)", "method": "One unstrained sheet on a slab of the contact, relaxed in r²SCAN+rVV10 by our DFT code, with 0.1 eV of Gaussian smearing, from a structure that the learned potential PET-MAD had chosen and relaxed. The free sheet's HSE06 band edges, with spin–orbit shifts from r²SCAN in VASP, are placed by the electrostatic potential at the sheet's innermost atoms. The values are the cells' weighted mean.", "check_against_measurements": {"summary": "Against published spectra on nine clean conductors (graphite, and faces of Cu, Ni, Pt, Ir, Rh and Ru, such as those of Fernandez et al.), the hole barriers were all too low, by 0.49 eV on average. The change from one contact to another was 0.40 eV off (root mean square), against 0.93 for predicting no change, or 0.39 against 0.52 without Ni. Rh counts at the upper of its two bands, and Ru at an upper band that was read by eye from a figure of Brugger et al. (2008). With the value that they state, the change is 1.14 eV off, against 1.44. A tenth measured contact gave no result. The other properties, the metallic compounds and the layered conductors but graphite weren't compared. These figures are from single relaxations, with no second start close to the contact.", "properties": {"hole barrier": {"bar": "missed, with an error in a change of 1.14 eV if Ru counts at its source's own value, against a bar of 0.40 and 1.44 for predicting no change, though the least resolved change rests on the 0.40 eV that its upper band gives", "least_change_taken_as_resolved": "0.4 eV"}}}, "known_limit": "A grown sheet's large moiré, with its tightly and loosely bound regions, isn't represented. Free h-BN's calculated conduction edge lies at Γ and near the vacuum level, so it is probably a diffuse state outside the sheet, which a contact would move. It was shifted rigidly all the same. The barrier to the sheet's own band at K is about 0.5 eV higher.", "limits": "This is an ideal, clean and static contact to an undoped sheet, unlike a metal that is evaporated straight onto one. The free sheet's edges are moved rigidly, which leaves out the contact's screening of the gap and the mixing of their states. Barriers read from transistors can be far lower. Only pure Fe, Co and Ni have spin, and no charge density wave is looked for, though a contact's free top layer can relax into one. The sheet can shift one thin slab's work function by up to about 0.3 eV.", "caution": "Some of these results are doubtful; see the notes after them.", "definitions": "The electron barrier is the sheet's conduction edge less the Fermi level, and the hole barrier the Fermi level less its valence edge. The spacing is between the two facing planes of atoms. The work of separation parts the two without letting either relax.", "free_sheet": {"structure": "honeycomb", "lattice_A": [2.499, 2.499], "ionisation_energy_eV": 6.576, "electron_affinity_eV": 0.955}, "values": {"electron_barrier_eV": 2.074, "hole_barrier_eV": 3.547, "work_function_of_slab_underside_eV": 5.001, "vacuum_level_change_on_adding_sheet_eV": -1.533, "rigid_work_of_separation_J_per_m2": 0.858, "spacing_between_outer_planes_A": 2.741}, "cells": [{"contact_thickness": "4 planes", "contact_strains": [0.0077, 0.0077], "area_A2": 86.56, "weight": 0.5, "values": {"electron_barrier_eV": 2.072, "hole_barrier_eV": 3.549, "work_function_of_slab_underside_eV": 5.007, "vacuum_level_change_on_adding_sheet_eV": -1.556, "rigid_work_of_separation_J_per_m2": 0.84, "spacing_between_outer_planes_A": 2.745}, "largest_force_eV_per_A": 0.015, "structure_from_learned_potential": {"cell_A": [[9.998, 0.0, 0.0], [-4.999, 8.658, 0.0], [0.0, 0.0, 23.492]], "symbols": ["B", "N", "B", "N", "B", "N", "B", "N", "B", "N", "B", "N", "B", "N", "B", "N", "B", "N", "B", "N", "B", "N", "B", "N", "B", "N", "B", "N", "B", "N", "B", "N", "Re", "Re", "Re", "Re", "Re", "Re", "Re", "Re", "Re", "Re", "Re", "Re", "Re", "Re", "Re", "Re", "Re", "Re", "Re", "Re", "Re", "Re", "Re", "Re", "Re", "Re", "Re", "Re", "Re", "Re", "Re", "Re", "Re", "Re", "Re", "Re", "Re", "Re", "Re", "Re", "Re", "Re", "Re", "Re", "Re", "Re", "Re", "Re", "Re", "Re", "Re", "Re"], "positions_A": [[5.397, 8.545, 16.336], [5.383, 9.988, 16.381], [4.145, 10.736, 16.22], [4.124, 12.17, 16.429], [2.884, 12.895, 16.227], [2.888, 14.323, 16.396], [1.632, 15.033, 16.352], [1.647, 16.469, 16.343], [7.871, 8.503, 15.975], [7.848, 9.947, 15.921], [6.622, 10.699, 16.22], [6.631, 12.135, 16.426], [5.388, 12.876, 16.492], [5.408, 14.323, 16.428], [4.154, 15.022, 16.229], [4.159, 16.433, 15.914], [10.412, 8.515, 15.628], [10.386, 9.99, 15.739], [9.094, 10.703, 15.627], [9.082, 12.162, 15.908], [7.862, 12.87, 16.222], [7.89, 14.316, 16.381], [6.654, 15.032, 16.215], [6.693, 16.471, 15.914], [12.931, 8.554, 15.957], [12.918, 10.034, 15.903], [11.648, 10.753, 15.627], [11.618, 12.21, 15.921], [10.356, 12.912, 15.975], [10.369, 14.318, 16.345], [9.133, 15.048, 16.337], [9.146, 16.498, 16.325], [0.008, -0.028, 13.471], [2.678, 0.772, 13.533], [0.769, 2.673, 13.463], [-1.145, 4.651, 13.464], [-3.1, 6.661, 13.47], [5.383, 1.329, 13.518], [3.542, 3.402, 13.536], [1.52, 5.317, 13.464], [-0.492, 7.357, 13.537], [8.098, 1.885, 13.538], [6.253, 3.953, 13.534], [4.24, 6.008, 13.469], [2.218, 7.919, 13.535], [-0.384, 1.554, 11.393], [2.307, 2.22, 11.393], [0.384, 4.218, 11.393], [-1.538, 6.216, 11.393], [-3.461, 8.214, 11.393], [4.999, 2.886, 11.393], [3.076, 4.884, 11.393], [1.154, 6.882, 11.393], [4.23, 0.222, 11.393], [7.69, 3.552, 11.393], [5.768, 5.55, 11.393], [3.845, 7.548, 11.393], [6.922, 0.888, 11.393], [0.0, 0.0, 9.097], [2.692, 0.666, 9.097], [0.769, 2.664, 9.097], [-1.154, 4.662, 9.097], [-3.076, 6.66, 9.097], [5.383, 1.332, 9.097], [3.461, 3.33, 9.097], [1.538, 5.328, 9.097], [-0.384, 7.326, 9.097], [8.075, 1.998, 9.097], [6.152, 3.996, 9.097], [4.23, 5.994, 9.097], [2.307, 7.992, 9.097], [-0.384, 1.554, 7.0], [2.307, 2.22, 7.0], [0.384, 4.218, 7.0], [-1.538, 6.216, 7.0], [-3.461, 8.214, 7.0], [4.999, 2.886, 7.0], [3.076, 4.884, 7.0], [1.154, 6.882, 7.0], [4.23, 0.222, 7.0], [7.69, 3.552, 7.0], [5.768, 5.55, 7.0], [3.845, 7.548, 7.0], [6.922, 0.888, 7.0]]}, "structure_after_dft": {"cell_A": [[9.998, 0.0, 0.0], [-4.999, 8.658, 0.0], [0.0, 0.0, 23.492]], "symbols": ["B", "N", "B", "N", "B", "N", "B", "N", "B", "N", "B", "N", "B", "N", "B", "N", "B", "N", "B", "N", "B", "N", "B", "N", "B", "N", "B", "N", "B", "N", "B", "N", "Re", "Re", "Re", "Re", "Re", "Re", "Re", "Re", "Re", "Re", "Re", "Re", "Re", "Re", "Re", "Re", "Re", "Re", "Re", "Re", "Re", "Re", "Re", "Re", "Re", "Re", "Re", "Re", "Re", "Re", "Re", "Re", "Re", "Re", "Re", "Re", "Re", "Re", "Re", "Re", "Re", "Re", "Re", "Re", "Re", "Re", "Re", "Re", "Re", "Re", "Re", "Re"], "positions_A": [[5.396, 8.546, 16.479], [5.384, 9.987, 16.43], [4.146, 10.732, 16.241], [4.119, 12.172, 16.392], [2.869, 12.891, 16.26], [2.882, 14.32, 16.43], [1.628, 15.03, 16.479], [1.651, 16.471, 16.483], [7.873, 8.498, 16.084], [7.854, 9.94, 15.975], [6.628, 10.691, 16.26], [6.626, 12.132, 16.392], [5.384, 12.876, 16.426], [5.407, 14.324, 16.392], [4.146, 15.02, 16.24], [4.155, 16.437, 15.958], [10.411, 8.516, 15.686], [10.383, 9.99, 15.732], [9.093, 10.702, 15.686], [9.082, 12.16, 15.958], [7.859, 12.876, 16.24], [7.886, 14.32, 16.43], [6.654, 15.046, 16.26], [6.692, 16.483, 15.976], [12.929, 8.562, 16.085], [12.912, 10.031, 15.958], [11.645, 10.751, 15.686], [11.604, 12.205, 15.976], [10.346, 12.909, 16.084], [10.364, 14.311, 16.483], [9.128, 15.052, 16.479], [9.136, 16.504, 16.483], [-0.006, -0.019, 13.419], [2.658, 0.745, 13.467], [0.763, 2.678, 13.411], [-1.138, 4.661, 13.411], [-3.09, 6.675, 13.418], [5.384, 1.332, 13.474], [3.518, 3.389, 13.478], [1.529, 5.316, 13.411], [-0.463, 7.346, 13.478], [8.097, 1.92, 13.478], [6.239, 3.986, 13.467], [4.249, 5.999, 13.419], [2.256, 7.923, 13.467], [-0.384, 1.554, 11.379], [2.307, 2.22, 11.379], [0.384, 4.218, 11.379], [-1.538, 6.216, 11.379], [-3.461, 8.214, 11.379], [4.999, 2.886, 11.379], [3.076, 4.884, 11.379], [1.154, 6.882, 11.379], [4.23, 0.222, 11.379], [7.69, 3.552, 11.379], [5.768, 5.55, 11.379], [3.845, 7.548, 11.379], [6.922, 0.888, 11.379], [0.0, 0.0, 9.052], [2.692, 0.666, 9.052], [0.769, 2.664, 9.052], [-1.154, 4.662, 9.052], [-3.076, 6.66, 9.052], [5.383, 1.332, 9.052], [3.461, 3.33, 9.052], [1.538, 5.328, 9.052], [-0.384, 7.326, 9.052], [8.075, 1.998, 9.052], [6.152, 3.996, 9.052], [4.23, 5.994, 9.052], [2.307, 7.992, 9.052], [-0.384, 1.554, 6.984], [2.307, 2.22, 6.984], [0.384, 4.218, 6.984], [-1.538, 6.216, 6.984], [-3.461, 8.214, 6.984], [4.999, 2.886, 6.984], [3.076, 4.884, 6.984], [1.154, 6.882, 6.984], [4.23, 0.222, 6.984], [7.69, 3.552, 6.984], [5.768, 5.55, 6.984], [3.845, 7.548, 6.984], [6.922, 0.888, 6.984]]}}, {"contact_thickness": "5 planes", "contact_strains": [0.0077, 0.0077], "area_A2": 86.56, "weight": 0.5, "values": {"electron_barrier_eV": 2.076, "hole_barrier_eV": 3.544, "work_function_of_slab_underside_eV": 4.995, "vacuum_level_change_on_adding_sheet_eV": -1.509, "rigid_work_of_separation_J_per_m2": 0.875, "spacing_between_outer_planes_A": 2.736}, "largest_force_eV_per_A": 0.026, "structure_from_learned_potential": {"cell_A": [[9.998, 0.0, 0.0], [-4.999, 8.658, 0.0], [0.0, 0.0, 25.732]], "symbols": ["B", "N", "B", "N", "B", "N", "B", "N", "B", "N", "B", "N", "B", "N", "B", "N", "B", "N", "B", "N", "B", "N", "B", "N", "B", "N", "B", "N", "B", "N", "B", "N", "Re", "Re", "Re", "Re", "Re", "Re", "Re", "Re", "Re", "Re", "Re", "Re", "Re", "Re", "Re", "Re", "Re", "Re", "Re", "Re", "Re", "Re", "Re", "Re", "Re", "Re", "Re", "Re", "Re", "Re", "Re", "Re", "Re", "Re", "Re", "Re", "Re", "Re", "Re", "Re", "Re", "Re", "Re", "Re", "Re", "Re", "Re", "Re", "Re", "Re", "Re", "Re", "Re", "Re", "Re", "Re", "Re", "Re", "Re", "Re", "Re", "Re", "Re", "Re", "Re"], "positions_A": [[7.93, -0.105, 18.197], [7.918, 1.375, 18.141], [6.648, 2.094, 17.863], [6.618, 3.552, 18.157], [5.356, 4.253, 18.212], [5.369, 5.659, 18.583], [4.133, 6.389, 18.574], [4.145, 7.839, 18.563], [10.394, -0.114, 18.572], [10.38, 1.329, 18.62], [9.142, 2.077, 18.459], [9.121, 3.51, 18.668], [7.882, 4.236, 18.468], [7.886, 5.664, 18.637], [6.629, 6.374, 18.589], [6.644, 7.81, 18.577], [12.868, -0.156, 18.209], [12.845, 1.289, 18.155], [11.62, 2.04, 18.458], [11.628, 3.476, 18.666], [10.385, 4.217, 18.732], [10.404, 5.664, 18.67], [9.151, 6.363, 18.47], [9.156, 7.774, 18.149], [15.41, -0.144, 17.864], [15.383, 1.331, 17.974], [14.092, 2.045, 17.864], [14.08, 3.503, 18.144], [12.859, 4.211, 18.46], [12.887, 5.656, 18.618], [11.651, 6.373, 18.455], [11.69, 7.811, 18.151], [0.009, -0.028, 15.705], [2.677, 0.774, 15.765], [0.768, 2.673, 15.697], [-1.144, 4.651, 15.698], [-3.102, 6.661, 15.704], [5.383, 1.328, 15.75], [3.543, 3.404, 15.767], [1.519, 5.316, 15.698], [-0.494, 7.356, 15.768], [8.099, 1.883, 15.769], [6.255, 3.953, 15.766], [4.24, 6.009, 15.703], [2.218, 7.917, 15.766], [-0.384, 1.554, 13.617], [2.307, 2.22, 13.617], [0.384, 4.218, 13.617], [-1.538, 6.216, 13.617], [-3.461, 8.214, 13.617], [4.999, 2.886, 13.617], [3.076, 4.884, 13.617], [1.154, 6.882, 13.617], [4.23, 0.222, 13.617], [7.69, 3.552, 13.617], [5.768, 5.55, 13.617], [3.845, 7.548, 13.617], [6.922, 0.888, 13.617], [0.0, 0.0, 11.367], [2.692, 0.666, 11.367], [0.769, 2.664, 11.367], [-1.154, 4.662, 11.367], [-3.076, 6.66, 11.367], [5.383, 1.332, 11.367], [3.461, 3.33, 11.367], [1.538, 5.328, 11.367], [-0.384, 7.326, 11.367], [8.075, 1.998, 11.367], [6.152, 3.996, 11.367], [4.23, 5.994, 11.367], [2.307, 7.992, 11.367], [-0.384, 1.554, 9.102], [2.307, 2.22, 9.102], [0.384, 4.218, 9.102], [-1.538, 6.216, 9.102], [-3.461, 8.214, 9.102], [4.999, 2.886, 9.102], [3.076, 4.884, 9.102], [1.154, 6.882, 9.102], [4.23, 0.222, 9.102], [7.69, 3.552, 9.102], [5.768, 5.55, 9.102], [3.845, 7.548, 9.102], [6.922, 0.888, 9.102], [0.0, 0.0, 7.0], [2.692, 0.666, 7.0], [0.769, 2.664, 7.0], [-1.154, 4.662, 7.0], [-3.076, 6.66, 7.0], [5.383, 1.332, 7.0], [3.461, 3.33, 7.0], [1.538, 5.328, 7.0], [-0.384, 7.326, 7.0], [8.075, 1.998, 7.0], [6.152, 3.996, 7.0], [4.23, 5.994, 7.0], [2.307, 7.992, 7.0]]}, "structure_after_dft": {"cell_A": [[9.998, 0.0, 0.0], [-4.999, 8.658, 0.0], [0.0, 0.0, 25.732]], "symbols": ["B", "N", "B", "N", "B", "N", "B", "N", "B", "N", "B", "N", "B", "N", "B", "N", "B", "N", "B", "N", "B", "N", "B", "N", "B", "N", "B", "N", "B", "N", "B", "N", "Re", "Re", "Re", "Re", "Re", "Re", "Re", "Re", "Re", "Re", "Re", "Re", "Re", "Re", "Re", "Re", "Re", "Re", "Re", "Re", "Re", "Re", "Re", "Re", "Re", "Re", "Re", "Re", "Re", "Re", "Re", "Re", "Re", "Re", "Re", "Re", "Re", "Re", "Re", "Re", "Re", "Re", "Re", "Re", "Re", "Re", "Re", "Re", "Re", "Re", "Re", "Re", "Re", "Re", "Re", "Re", "Re", "Re", "Re", "Re", "Re", "Re", "Re", "Re", "Re"], "positions_A": [[7.935, -0.096, 18.306], [7.916, 1.376, 18.18], [6.647, 2.096, 17.899], [6.605, 3.551, 18.198], [5.345, 4.254, 18.308], [5.364, 5.653, 18.72], [4.129, 6.394, 18.718], [4.137, 7.846, 18.719], [10.395, -0.113, 18.718], [10.382, 1.329, 18.672], [9.146, 2.076, 18.479], [9.117, 3.515, 18.641], [7.868, 4.234, 18.499], [7.882, 5.663, 18.673], [6.626, 6.372, 18.718], [6.651, 7.812, 18.72], [12.87, -0.164, 18.307], [12.849, 1.28, 18.197], [11.626, 2.032, 18.498], [11.625, 3.473, 18.641], [10.383, 4.218, 18.68], [10.407, 5.666, 18.641], [9.147, 6.36, 18.48], [9.155, 7.775, 18.18], [15.412, -0.144, 17.899], [15.382, 1.332, 17.957], [14.088, 2.044, 17.9], [14.077, 3.503, 18.181], [12.856, 4.218, 18.48], [12.885, 5.661, 18.672], [11.655, 6.387, 18.498], [11.695, 7.823, 18.196], [-0.008, -0.025, 15.651], [2.643, 0.763, 15.715], [0.759, 2.68, 15.646], [-1.135, 4.663, 15.646], [-3.094, 6.679, 15.651], [5.383, 1.332, 15.714], [3.529, 3.404, 15.731], [1.529, 5.311, 15.646], [-0.483, 7.348, 15.731], [8.105, 1.901, 15.732], [6.261, 3.99, 15.715], [4.255, 6.0, 15.651], [2.248, 7.901, 15.715], [-0.384, 1.554, 13.591], [2.307, 2.22, 13.591], [0.384, 4.218, 13.591], [-1.538, 6.216, 13.591], [-3.461, 8.214, 13.591], [4.999, 2.886, 13.591], [3.076, 4.884, 13.591], [1.154, 6.882, 13.591], [4.23, 0.222, 13.591], [7.69, 3.552, 13.591], [5.768, 5.55, 13.591], [3.845, 7.548, 13.591], [6.922, 0.888, 13.591], [0.0, 0.0, 11.338], [2.692, 0.666, 11.338], [0.769, 2.664, 11.338], [-1.154, 4.662, 11.338], [-3.076, 6.66, 11.338], [5.383, 1.332, 11.338], [3.461, 3.33, 11.338], [1.538, 5.328, 11.338], [-0.384, 7.326, 11.338], [8.075, 1.998, 11.338], [6.152, 3.996, 11.338], [4.23, 5.994, 11.338], [2.307, 7.992, 11.338], [-0.384, 1.554, 9.093], [2.307, 2.22, 9.093], [0.384, 4.218, 9.093], [-1.538, 6.216, 9.093], [-3.461, 8.214, 9.093], [4.999, 2.886, 9.093], [3.076, 4.884, 9.093], [1.154, 6.882, 9.093], [4.23, 0.222, 9.093], [7.69, 3.552, 9.093], [5.768, 5.55, 9.093], [3.845, 7.548, 9.093], [6.922, 0.888, 9.093], [0.0, 0.0, 6.99], [2.692, 0.666, 6.99], [0.769, 2.664, 6.99], [-1.154, 4.662, 6.99], [-3.076, 6.66, 6.99], [5.383, 1.332, 6.99], [3.461, 3.33, 6.99], [1.538, 5.328, 6.99], [-0.384, 7.326, 6.99], [8.075, 1.998, 6.99], [6.152, 3.996, 6.99], [4.23, 5.994, 6.99], [2.307, 7.992, 6.99]]}}], "notes_on_the_results": {"notes": ["in the first cell, the atoms of the sheet's lowest plane lie from 2.24 to 3.04 Å over the contact's top plane, and the barriers are means over places that differ by up to 0.36 eV", "in the second cell, the atoms of the sheet's lowest plane lie from 2.21 to 3.03 Å over the contact's top plane, and the barriers are means over places that differ by up to 0.38 eV", "some of the sheet's atoms lie about a bond's length from the contact's, so mixed states may lie in its gap"]}, "run_times": ["starting structure from the learned potential PET-MAD, 2 runs (84 to 97 atoms): 69 to 89 s each on 16 vCPUs (AMD EPYC, Intel Xeon).", "r²SCAN+rVV10 relaxation in our DFT code (84 atoms): 374 s on 16 vCPUs (AMD EPYC).", "r²SCAN+rVV10 single point in our DFT code, 2 runs (84 to 97 atoms): 64 to 203 s each on 60 vCPUs (AMD EPYC).", "r²SCAN+rVV10 single points on the whole and its two parts in our DFT code (84 atoms): 94 s on 16 vCPUs (AMD EPYC).", "r²SCAN+rVV10 relaxation in our DFT code (97 atoms): 141 s on 60 vCPUs (AMD EPYC).", "r²SCAN+rVV10 single points on the whole and its two parts in our DFT code (97 atoms): 177 s on 60 vCPUs (Intel Xeon)."]}